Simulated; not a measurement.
{"formula": "ZnF2", "space_group": "P4_2/mnm", "property": "the elastic constants, and the bulk, shear and Young's moduli", "method": {"name": "small strains, starting from the crystal as relaxed in rev-vdW-DF2", "program": "VASP 6.6.1", "run_in": "rev-vdW-DF2", "as_run": ["VASP strained the relaxed crystal, in rev-vdW-DF2."], "in_general": "The cell is strained slightly along each independent direction, its atoms are relaxed, and the elastic constants are read from the stresses, in the ground state's own method and magnetic order. The moduli are Hill's means for a dense polycrystal at 0 K. They say how a perfect crystal gives at first, and nothing of when it yields or breaks. Our DFT code, VASP or ABINIT gives the forces and stresses, and our own scripts fit the constants to them. Outside our DFT code they also relax the atoms, and they correct VASP's stress for its cutoff."}, "notes": ["VASP strained the relaxed crystal, in rev-vdW-DF2."], "caution": "Some of these results are doubtful; see the notes after them.", "structure": {"cell": {"a": 4.747, "c": 3.161}, "sites": [["Zn", "2a", 0, 0, 0], ["F", "4f", 0.3036, 0.3036, 0]], "relaxed_in": "rev-vdW-DF2", "starting_structure": "a measured one from the Crystallography Open Database"}, "values": {"bulk_modulus_in_GPa": 105, "shear_modulus_in_GPa": 35, "Young's_modulus_in_GPa": 93}, "notes_on_the_results": {"notes": ["Elastic constants in GPa (atoms relaxed under strains of about 1%, x along a and y in the plane of a and b): C₁₁ = 120, C₁₂ = 93.2, C₁₃ = 87.6, C₃₃ = 188, C₄₄ = 33.7, C₆₆ = 78.6.", "A polycrystal, by Hill's mean: bulk modulus 105 GPa, shear modulus 34.5 GPa, Young's modulus 93.4 GPa, Poisson's ratio 0.35. The crystal is so anisotropic that the mean is only a rough guide, since Reuss's and Voigt's bounds put the shear modulus between 29.2 and 39.9 GPa."]}, "run_times": {"this_calculation": ["The learned potential PET-OMat, finite-difference Hessian to precondition DFT's relaxation, 5 runs (6 atoms): 17 to 24 s each on 4 vCPUs (AMD EPYC), summing to 1.7 min.", "VASP, rev-vdW-DF2 relaxation in a fixed cell for the elastic constants, 5 runs (6 atoms, 250 k-points): from 32 s (2 steps) to 2.0 min (3 steps) on 16 vCPUs, summing to 5.8 min.", "Together these used 99 vCPU-minutes."]}}